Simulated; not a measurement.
{"formula": "Ba2NBr", "space_group": "R-3m", "property": "relaxed structure and formation energy", "method": {"name": "r²SCAN+rVV10", "program": "dft", "known_error": "On compounds with a large volume per atom in our tests, it missed measured formation enthalpies by 0.06 eV per atom and volumes by 1.7% on average. Its competing phases and elements may have used any of our builds. Put on one zero, their energies agreed within 0.13 meV per atom in nine of ten, but about one magnetic run in fifty ended in another state."}, "notes": ["A learned potential took the relaxation's first steps, and DFT finished it. No distortion of lower symmetry was looked for, except any that an order of spins or orbitals brings, so the crystal may be unstable against one.", "The hull is built from a list of measured and predicted phases of these elements, in the same method. Most of those were relaxed by a learned potential and then loosely by DFT, which in a few left the potential's cell as it was.", "The formation energy is relative to bcc Ba, N₂ molecules and solid Br₂.", "A real form can lie above another if it is made at high pressure or temperature. DFT can also misrank two forms, as r²SCAN puts rutile above anatase, and hcp Co above bcc.", "The gap in r²SCAN+rVV10 is typically 20 to 30% too narrow, by our tests."], "values": {"formation_energy_eV_per_atom": -1.495, "energy_above_hull_meV_per_atom": 7, "cohesive_energy_eV_per_atom": 4.18, "band_gap_eV": 1.22, "gap_is_direct": true, "least_direct_gap_eV": 1.22, "density_g_per_cm3": 5.32, "volume_Å3_per_atom": 28.78, "magnetic_order": "none", "dimensions_of_bonding": 3, "is_polar": false, "nearest_neighbours_Å": {"Ba–N": 2.79, "Ba–Br": 3.43}, "neighbours": {"Ba": "3 N at 2.79 Å and 3 Br at 3.43 Å [BaN₃Br₃ octahedron, angles 74 to 95°]", "N": "6 Ba at 2.79 Å", "Br": "6 Ba at 3.43 Å"}, "shortest_distances_of_other_pairs_Å": {"Ba–Ba": 3.77}, "lowest_mixture_of_other_formulas": [{"formula": "Ba4N2Br", "space_group": "R-3m", "share_of_atoms": 0.525, "formation_energy_eV_per_atom": -1.124, "structure_is_from": "Alexandria"}, {"formula": "Ba3NBr3", "space_group": "C2/m", "share_of_atoms": 0.35, "formation_energy_eV_per_atom": -1.942, "structure_is_from": "OQMD"}, {"formula": "Ba2N2Br", "space_group": "C2/c", "share_of_atoms": 0.125, "formation_energy_eV_per_atom": -1.385, "structure_is_from": "Alexandria"}], "energy_above_that_mixture_meV_per_atom": -52}, "structure": {"cell": {"a": 4.11, "c": 23.607}, "sites": [["Ba", "6c", 0, 0, 0.2714], ["N", "3a", 0, 0, 0], ["Br", "3b", 0, 0, 0.5]], "relaxed_in": "r²SCAN+rVV10", "before_relaxation": {"source": "a calculated one from the Materials Project", "space_group": "R-3m", "cell": {"a": 4.168, "c": 23.816}, "sites": [["Ba", "6c", 0, 0, 0.2713], ["N", "3a", 0, 0, 0], ["Br", "3b", 0, 0, 0.5]]}}, "notes_on_the_results": {"notes": ["Through its 3 N and 3 Br, Ba shares edges with 12 Ba, and corners with 6 Ba (Ba–N/Br–Ba 180°).", "The crystal lies 7 meV per atom above another structure of this formula, one from our own calculations in space group P-3m1. That structure has a formation energy of −1.501 eV per atom and 28.0 Å³ per atom, and is listed with 4 atoms in its primitive cell. On its own mesh of k-points, that structure's gap is 1.7 eV in r²SCAN+rVV10.", "The relaxed crystal is itself among the listed phases, one from the Materials Project, and the Materials Project or the COD lists a sample in its space group.", "No moments survive from a start with parallel spins.", "The band gap is direct, at the zone-boundary point k = (0, 0.5, 1). Here k is in the reciprocal axes of the conventional cell."]}, "run_times": {"relaxation_and_ground_state": ["r²SCAN+rVV10 single point, 2 runs (4 atoms): 5 s (100 k-points, spin-polarised) and 6 s (392 k-points) on 4 vCPUs (AMD EPYC).", "r²SCAN+rVV10 relaxation (4 atoms, 100 k-points, 5 steps): 7 s on 4 vCPUs (AMD EPYC).", "r²SCAN+rVV10 single point with band energies, 2 runs (4 atoms, 100 k-points): 4 s (bands at 5 k-points) and 6 s (bands at 68 k-points) on 4 vCPUs (AMD EPYC).", "Together these used 1.9 vCPU-minutes."]}}